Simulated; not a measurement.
{"formula": "CaNiNpO6", "space_group": "C2/c", "property": "electric field gradients and quadrupole couplings", "method": {"name": "r²SCAN+U (U = 2.4 eV on Ni and 1 eV on Np)", "program": "our DFT code", "known_error": "In our tests on 74 crystals, none a known magnet or with a U, 83 quadrupole couplings lay typically 10% from the measured ones, but small ones can be far off, and in four salts with nearly degenerate d orbitals Fe's Mössbauer splittings were mostly 1.6 to 3 times too large."}, "notes": ["The gradients are for atoms at rest. Vzz is the tensor's principal value of largest size. A coupling is the size of eQVzz/h, for the isotope's tabulated quadrupole moment Q (Stone, IAEA, INDC(NDS)-0833, 2021). A site's number counts its element's sites in the structure's order.", "Spin–orbit coupling is left out, which can move the gradients at and beside Np. In our tests it moved some heavy elements' by next to nothing, and Bi's in Bi₂Se₃ by over half.", "The gradient at Ni is less sure than the known error says. In our repeats of gradients over 0.3 × 10²¹ V/m² that passed our other checks, our DFT code's and VASP's sizes differed by over a quarter at 17 of 48 sites of Ni and 12 of 44 of Ir, against 4% of all others.", "The gradients are those of the magnetic state, whose order, uneven filling of the orbitals or slight distortion can give a site a gradient or an asymmetry that the structure's symmetry forbids. Where it makes a site's atoms differ, the largest is given. An NQR line leaves out the hyperfine field of that order, which would split it.", "The remaining notes are on the crystal's structure and ground state.", "In our tests on oxides, the gap in r²SCAN with a U missed measured ones by 0.5 eV on average, and was about as often too wide as too narrow.", "With spin–orbit coupling a gap in r²SCAN+U is usually too narrow, so it needn't be nearer the real one than the gap without.", "r²SCAN+U can choose the wrong magnetic order, or give one to a crystal that really has none."], "caution": "Some of these results are doubtful; see the notes after them.", "structure": {"cell": {"a": 5.329, "b": 8.784, "c": 10.132, "beta": 91.93}, "sites": [["Ca", "4a", 0, 0, 0], ["Ni", "4e", 0, 0.3247, 0.25], ["Np", "4e", 0, 0.6617, 0.25], ["O", "8f", 0.1337, 0.4856, 0.3575], ["O", "8f", 0.1692, 0.1762, 0.3523], ["O", "8f", 0.1695, 0.1864, 0.8615]], "relaxed_in": "r²SCAN+U (U = 2.4 eV on Ni and 1 eV on Np)", "starting_structure": "a calculated one from the Alexandria database"}, "values": {"sites": {"Ca": {"Vzz_1e21_V_per_m2": -1.64, "asymmetry": 0.9, "isotope": "43Ca", "quadrupole_coupling_size_MHz": 1.61, "highest_NQR_line_MHz": 0.316}, "Ni": {"Vzz_1e21_V_per_m2": -4.08, "asymmetry": 0.11, "isotope": "61Ni", "quadrupole_coupling_size_MHz": 16.0, "highest_NQR_line_MHz": 8.01}, "Np": {"Vzz_1e21_V_per_m2": null}, "O1": {"Vzz_1e21_V_per_m2": 7.29, "asymmetry": 0.77, "Vzz_axis": "at 20° to its shortest bond (to Ni)", "isotope": "17O", "quadrupole_coupling_size_MHz": 4.51, "highest_NQR_line_MHz": 1.24}, "O2": {"Vzz_1e21_V_per_m2": 7.2, "asymmetry": 0.81, "Vzz_axis": "towards a neighbouring Ni", "isotope": "17O", "quadrupole_coupling_size_MHz": 4.45, "highest_NQR_line_MHz": 1.22}, "O3": {"Vzz_1e21_V_per_m2": -3.8, "asymmetry": 0.77, "Vzz_axis": "at 81° to its shortest bond (to Np)", "isotope": "17O", "quadrupole_coupling_size_MHz": 2.35, "highest_NQR_line_MHz": 0.646}}}, "ground_state": {"method": "r²SCAN+U", "program": "our DFT code", "energy_above_hull_meV_per_atom": 136, "magnetic_order": "antiferromagnetic"}, "notes_on_the_results": {"notes": ["In 10²¹ V/m², Vzz comes out as −34.0 (asymmetry 0.92) at Np. That isn't given as a value, since the f shell may be partly filled, and this calculation can't be relied on for which of its orbitals are filled.", "By Löwdin's projections, O1's p orbital along the axis of Vzz holds 1.49 electrons, and the two across it 1.63 each on average; O2's p orbital along the axis of Vzz holds 1.51 electrons, and the two across it 1.65 each on average; O3's p orbital along the axis of Vzz holds 1.64 electrons, and the two across it 1.54 each on average. These counts move charge from anions to cations, so they compare only between sites with like neighbours, and to about 0.03 electron. In our tests an imbalance of under 0.2 electron followed the gradient poorly.", "Where the asymmetry is near 1, Vzz's sign and axis say little.", "The remaining notes are on the crystal's structure and ground state.", "The crystal's relaxation began in space group P-31c with 18 atoms in the primitive cell, and didn't keep that symmetry.", "Against the structure on which the magnetic orders were first compared, the lowest one's relaxation strains the crystal by up to 3.4% and shifts atoms by up to 0.11 Å.", "The electrons with a U may settle in several states, and this is the lowest that a search found in this cell.", "The ground state's band edges weren't searched for again with spin–orbit coupling, so its gap with that may be too wide."]}, "run_times": {"this_property": ["Our DFT code, r²SCAN+U single point with electric field gradients (36 atoms, 96 k-points, spin-polarised): 49 s on 16 vCPUs (AMD EPYC).", "Our DFT code, r²SCAN+U single point (36 atoms, 96 k-points, spin-polarised): 1.8 min on 16 vCPUs (Intel Xeon).", "Together these used 42 vCPU-minutes."]}}